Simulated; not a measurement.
{"formula": "CaLaInGa", "space_group": "F-43m", "property": "relaxed structure and formation energy", "method": {"name": "r²SCAN", "program": "dft", "known_error": "On alloys and other crystals with few anions or none in our tests, it missed measured formation enthalpies by 0.05 eV per atom and volumes by 1.5% on average. Its competing phases and elements may have used any of our builds. Put on one zero, their energies agreed within 0.13 meV per atom in nine of ten, but about one magnetic run in fifty ended in another state."}, "notes": ["A learned potential took the relaxation's first steps, and DFT finished it. No distortion of lower symmetry was looked for, except any that an order of spins or orbitals brings, so the crystal may be unstable against one.", "The hull is built from a list of measured and predicted phases of these elements, in the same method. Most of those were relaxed by a learned potential and then loosely by DFT, which in a few left the potential's cell as it was.", "The states at the Fermi level are averaged over about 0.1 eV.", "Our list of phases has no other structure of this formula, so none was compared."], "values": {"formation_energy_eV_per_atom": -0.568, "energy_above_hull_meV_per_atom": 99, "cohesive_energy_eV_per_atom": 3.38, "band_gap_eV": 0.0, "states_at_fermi_level_per_eV_per_atom": 0.63, "unenhanced_sommerfeld_coefficient_mJ_per_K2_per_mol_of_atoms": 1.49, "density_g_per_cm3": 5.42, "volume_Å3_per_atom": 27.83, "magnetic_order": "none", "dimensions_of_bonding": 3, "is_polar": false, "nearest_neighbours_Å": {"Ca–Ga": 3.31, "La–In": 3.31}, "neighbours": {"Ca": "4 Ga at 3.31 Å, 4 In at 3.31 Å and 6 La at 3.82 Å", "La": "4 In at 3.31 Å, 4 Ga at 3.31 Å and 6 Ca at 3.82 Å", "In": "4 La at 3.31 Å and 4 Ca at 3.31 Å", "Ga": "4 Ca at 3.31 Å and 4 La at 3.31 Å"}, "shortest_distances_of_other_pairs_Å": {"In–Ga": 3.82}, "lowest_mixture_of_other_formulas": [{"formula": "LaGa2", "space_group": "P6/mmm", "share_of_atoms": 0.375, "formation_energy_eV_per_atom": -0.819, "structure_is_from": "the Materials Project"}, {"formula": "CaLaIn", "space_group": "P6_3/mmc", "share_of_atoms": 0.375, "formation_energy_eV_per_atom": -0.569, "structure_is_from": "OQMD"}, {"formula": "CaIn", "space_group": "I4/mmm", "share_of_atoms": 0.25, "formation_energy_eV_per_atom": -0.586, "structure_is_from": "the Materials Project"}], "energy_above_that_mixture_meV_per_atom": 99}, "structure": {"cell": {"a": 7.636}, "sites": [["Ca", "4a", 0, 0, 0], ["La", "4b", 0.5, 0.5, 0.5], ["In", "4c", 0.25, 0.25, 0.25], ["Ga", "4d", 0.75, 0.75, 0.75]], "relaxed_in": "r²SCAN", "before_relaxation": {"source": "a calculated one from the Alexandria database", "space_group": "F-43m", "cell": {"a": 7.659}, "sites": [["Ca", "4a", 0, 0, 0], ["La", "4b", 0.5, 0.5, 0.5], ["In", "4c", 0.25, 0.25, 0.25], ["Ga", "4d", 0.75, 0.75, 0.75]]}}, "notes_on_the_results": {"notes": ["The formation energy is relative to fcc Ca, double hcp La, tetragonal In and α-Ga.", "No lower state came from starting with parallel or opposed spins."]}, "run_times": {"relaxation_and_ground_state": ["The learned potential PET-MAD, first guess at the structure, which DFT may not use (4 atoms): 10 s on 4 vCPUs (AMD EPYC).", "r²SCAN single point, 8 runs: from 5 s (4 atoms, 8×8×8 k-mesh, light settings) to 18 s (8 atoms, 216 k-points, spin-polarised, light settings) on 4 vCPUs, summing to 87 s.", "r²SCAN relaxation, 2 runs (4 atoms, 4 steps): 15 s (7×7×7 k-mesh) and 41 s (12×12×12 k-mesh) on 4 vCPUs (Intel Xeon).", "r²SCAN single point with band energies (4 atoms, 432 k-points, bands at 72 k-points): 14 s on 4 vCPUs (Intel Xeon).", "Together these used 11 vCPU-minutes."]}}